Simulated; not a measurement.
{"material": "NiAl(110) on Ta-ended Ta₂N(10−11) (ε-Fe₂N structure)", "family": "metal films on conducting carbides and nitrides", "design": {"metal": "NiAl(110)", "substrate": "Ta2N(10-11):Ta"}, "interface": "NiAl(110) on Ta-ended Ta₂N(10−11) (ε-Fe₂N structure)", "metal_structure": "caesium chloride", "model": "A clean film on a clean face, at 0 K. It is strained to a common cell with at least six of its atoms to a layer, and never to a smaller one or a multiple of that, even where the two lattices match, so it usually meets the face at many different sites. The work of adhesion is the work to part them, or twice the metal's surface energy if that is less. The contact angle follows from it by the Young–Dupré equation.", "method": "r²SCAN+rVV10 with PAW at 450 eV, in the DFT code. The learned potential PET-MAD searched for the face's reconstruction and the film's placing, and DFT relaxed the lowest that it found, with the ceramic's lower half held and the film's outer layers rigid. There is no dipole correction. Each material's crystal and surface energy, and an insulator's band edges, were calculated once beforehand, and aren't among this design's timed runs.", "check_against_measurements": {"summary": "The work of adhesion was compared with published wetting, mostly read at second hand (Samsonov 1980, Xiao 1996, Nicholas 1998, Frage 2002, and others). Nearly all is of liquid drops, whose works were divided by 0.78, the median ratio of the liquids' measured tensions to the calculated surface energies. Only six pairs on these crystals were scored, too few for a verdict. Changes between Ag, Cu, Co and Ni on TiN were 0.89 J/m² off, against 1.68 for predicting none. The one change of substrate was 2.7 J/m² off, against a single doubtful angle for Co on ZrN, so the least change is supported only for a change of metal. On TiN and TiC, Ag, Cu, Co and Sn came out 0.5 to 1.2 J/m² too high. Pairs that reacted in the laboratory or were disputed were left out, though some are allowed here, such as Co on TiC. The angle was not scored, and the height is unchecked. Those six are all on the rock salt structure. Two that were found later, Cu on Mo₂C and Ag on Ti₂SnC, were missed by 0.1 and 0.2 J/m². The second was calculated to wet fully, so its value is just twice silver's surface energy. The other structures are unchecked, as are films of Sb, Bi and compounds.", "properties": {"work of adhesion": {"bar": "missed, with an error in a change of 1.30 J/m² where at most 0.45 was allowed, on 4 independent changes where 8 were needed", "least_change_taken_as_resolved": "1.5 J/m²"}}}, "warnings": ["This face's ending names its highest atoms, or an ionic crystal's highest cation, which needn't make up its whole outer plane.", "The film is perfectly ordered, and none of its elements is let gather at a face. Its contact angle is only formal."], "caution": "Some of these results are doubtful; see the notes after them.", "work_of_adhesion_J_per_m2": 4.0, "work_to_part_J_per_m2": 4.04, "work_to_part_before_sides_relax_J_per_m2": 5.28, "work_to_part_by_PET_MAD_J_per_m2": 3.41, "given_back_as_sides_relax_J_per_m2": {"film": 0.96, "ceramic": 0.28}, "contact_angle_degrees": 0, "metal_surface_energy_J_per_m2": 2.0, "ceramic_surface_energy_mean_of_both_faces_J_per_m2": 3.28, "first_layer_above_highest_ceramic_atom_angstrom": 1.7, "first_layer_to_nearest_ceramic_atom": {"Al–Ta": {"least_angstrom": 2.62, "mean_angstrom": 2.74, "film_atoms": 6, "film_atoms_near_the_least": 5, "near_means_within_angstrom": 0.35}, "Al–N": {"least_angstrom": 3.08, "mean_angstrom": 3.67, "film_atoms": 6, "film_atoms_near_the_least": 1, "near_means_within_angstrom": 0.35}, "Ni–Ta": {"least_angstrom": 2.44, "mean_angstrom": 2.56, "film_atoms": 6, "film_atoms_near_the_least": 6, "near_means_within_angstrom": 0.35}, "Ni–N": {"least_angstrom": 2.51, "mean_angstrom": 3.46, "film_atoms": 6, "film_atoms_near_the_least": 1, "near_means_within_angstrom": 0.35}}, "in_the_top_angstrom_of_a_cell_of_the_bare_face": "3 Ta", "area_angstrom2": 70.9, "film_principal_strains": [0.0667, -0.0403], "angle_as_laid_between_film_shortest_in_plane_bond_and_face_shortest_repeat_degrees": 0.0, "k_mesh": [5, 2, 1], "crystals": ["Ta₂N is indexed in P-31m, with a = 5.279 Å, c = 4.921 Å, as DFT relaxed it. It started from the Materials Project's entry mp-1079438, which PET-MAD relaxed first.", "NiAl is indexed in Pm-3m, with a = 2.857 Å, as DFT relaxed it. It started from the Crystallography Open Database's entry 9008802, which PET-MAD relaxed first."], "structure_relaxed_by_PET_MAD": {"cell_angstrom": [[1.931, -4.913, 0.0], [12.503, 4.913, 0.0], [0.0, 0.0, 28.024]], "elements": ["Ta", "Ta", "Ta", "Ta", "Ta", "Ta", "N", "N", "Ta", "Ta", "N", "N", "Ta", "Ta", "N", "N", "Ta", "Ta", "Ta", "Ta", "Ta", "Ta", "Ta", "Ta", "N", "N", "Ta", "Ta", "N", "N", "Ta", "Ta", "N", "N", "Ta", "Ta", "Ta", "Ta", "Ta", "Ta", "Ta", "Ta", "N", "N", "Ta", "Ta", "N", "N", "Ta", "Ta", "N", "N", "Ta", "Ta", "Al", "Al", "Al", "Al", "Al", "Al", "Ni", "Ni", "Ni", "Ni", "Ni", "Ni", "Al", "Al", "Al", "Al", "Al", "Al", "Ni", "Ni", "Ni", "Ni", "Ni", "Ni", "Al", "Al", "Al", "Al", "Al", "Al", "Ni", "Ni", "Ni", "Ni", "Ni", "Ni", "Al", "Al", "Al", "Al", "Al", "Al", "Ni", "Ni", "Ni", "Ni", "Ni", "Ni"], "positions_angstrom": [[12.257, 3.344, 14.507], [7.078, -1.741, 14.528], [9.604, 2.736, 14.098], [4.325, -2.091, 14.199], [7.351, 1.054, 13.951], [2.07, -3.78, 13.958], [9.41, 0.858, 13.288], [2.175, 0.922, 13.33], [11.546, 0.69, 13.225], [4.271, 0.748, 13.116], [13.028, 2.225, 12.879], [5.801, 2.212, 12.818], [9.125, -1.053, 12.567], [1.902, -1.009, 12.604], [11.275, -1.21, 12.23], [4.051, -1.205, 12.261], [11.503, 3.491, 11.893], [6.204, -1.36, 11.92], [9.149, 1.743, 11.358], [3.855, -3.146, 11.376], [13.509, 1.497, 10.941], [6.287, 1.494, 10.92], [11.117, -0.338, 10.273], [3.894, -0.346, 10.27], [11.331, 4.453, 9.996], [6.046, -0.46, 9.996], [8.183, -0.565, 9.728], [0.966, -0.565, 9.728], [9.654, 0.958, 9.438], [2.437, 0.958, 9.438], [11.115, 2.492, 9.107], [5.829, -2.422, 9.107], [13.24, 2.412, 8.883], [7.955, -2.501, 8.883], [8.162, 2.275, 8.646], [2.876, -2.638, 8.646], [13.099, 0.456, 8.083], [5.882, 0.456, 8.083], [9.98, 0.173, 7.452], [2.764, 0.173, 7.452], [13.033, 3.26, 6.89], [7.748, -1.654, 6.89], [9.882, -1.759, 6.614], [2.665, -1.759, 6.614], [10.087, 3.144, 6.505], [4.801, -1.769, 6.505], [13.572, -0.297, 6.042], [6.356, -0.297, 6.042], [7.845, 1.229, 5.957], [2.559, -3.684, 5.957], [9.898, 1.328, 5.5], [4.612, -3.585, 5.5], [11.942, 1.009, 5.64], [4.726, 1.009, 5.64], [12.024, -0.204, 16.13], [10.565, -2.735, 16.54], [15.473, -2.821, 16.528], [18.248, 2.076, 16.54], [16.982, -0.453, 16.047], [21.749, -0.159, 16.617], [12.986, -2.681, 16.484], [9.552, -0.882, 15.297], [14.534, -0.257, 16.587], [19.552, 0.161, 15.451], [15.89, 1.948, 16.46], [20.694, 2.195, 16.559], [13.721, -1.537, 18.488], [12.229, -4.002, 18.425], [15.107, 0.983, 18.565], [19.915, 0.899, 18.462], [18.531, -1.523, 18.402], [21.42, 3.435, 18.496], [11.327, -1.519, 18.52], [22.31, 1.043, 18.564], [12.674, 0.858, 18.412], [17.5, 0.909, 18.484], [16.148, -1.437, 18.44], [19.025, 3.356, 18.518], [12.01, -0.283, 20.503], [10.57, -2.74, 20.503], [15.381, -2.74, 20.503], [18.262, 2.173, 20.503], [16.822, -0.283, 20.503], [21.633, -0.283, 20.503], [12.976, -2.74, 20.503], [9.605, -0.283, 20.503], [14.416, -0.283, 20.503], [19.227, -0.283, 20.503], [15.856, 2.173, 20.503], [20.667, 2.173, 20.503], [13.696, -1.512, 22.524], [12.256, -3.968, 22.524], [15.136, 0.945, 22.524], [19.947, 0.945, 22.524], [18.507, -1.512, 22.524], [21.388, 3.402, 22.524], [11.29, -1.512, 22.524], [22.353, 0.945, 22.524], [12.731, 0.945, 22.524], [17.542, 0.945, 22.524], [16.102, -1.512, 22.524], [18.982, 3.402, 22.524]]}, "structure_relaxed_by_DFT": {"cell_angstrom": [[1.931, -4.913, 0.0], [12.503, 4.913, 0.0], [0.0, 0.0, 28.024]], "elements": ["Ta", "Ta", "Ta", "Ta", "Ta", "Ta", "N", "N", "Ta", "Ta", "N", "N", "Ta", "Ta", "N", "N", "Ta", "Ta", "Ta", "Ta", "Ta", "Ta", "Ta", "Ta", "N", "N", "Ta", "Ta", "N", "N", "Ta", "Ta", "N", "N", "Ta", "Ta", "Ta", "Ta", "Ta", "Ta", "Ta", "Ta", "N", "N", "Ta", "Ta", "N", "N", "Ta", "Ta", "N", "N", "Ta", "Ta", "Al", "Al", "Al", "Al", "Al", "Al", "Ni", "Ni", "Ni", "Ni", "Ni", "Ni", "Al", "Al", "Al", "Al", "Al", "Al", "Ni", "Ni", "Ni", "Ni", "Ni", "Ni", "Al", "Al", "Al", "Al", "Al", "Al", "Ni", "Ni", "Ni", "Ni", "Ni", "Ni", "Al", "Al", "Al", "Al", "Al", "Al", "Ni", "Ni", "Ni", "Ni", "Ni", "Ni"], "positions_angstrom": [[12.308, 3.338, 14.495], [7.127, -1.743, 14.515], [9.634, 2.731, 14.096], [4.359, -2.081, 14.156], [7.359, 1.022, 13.875], [2.08, -3.758, 13.914], [9.409, 0.835, 13.297], [2.186, 0.923, 13.302], [11.553, 0.7, 13.202], [4.285, 0.754, 13.095], [13.014, 2.239, 12.842], [5.803, 2.21, 12.801], [9.162, -1.092, 12.515], [1.921, -1.016, 12.543], [11.292, -1.205, 12.226], [4.07, -1.188, 12.228], [11.508, 3.556, 11.897], [6.223, -1.326, 11.904], [9.185, 1.725, 11.364], [3.872, -3.144, 11.365], [13.496, 1.518, 10.922], [6.29, 1.508, 10.893], [11.112, -0.352, 10.251], [3.896, -0.34, 10.245], [11.331, 4.453, 9.996], [6.046, -0.46, 9.996], [8.183, -0.565, 9.728], [0.966, -0.565, 9.728], [9.654, 0.958, 9.438], [2.437, 0.958, 9.438], [11.115, 2.492, 9.107], [5.829, -2.422, 9.107], [13.24, 2.412, 8.883], [7.955, -2.501, 8.883], [8.162, 2.275, 8.646], [2.876, -2.638, 8.646], [13.099, 0.456, 8.083], [5.882, 0.456, 8.083], [9.98, 0.173, 7.452], [2.764, 0.173, 7.452], [13.033, 3.26, 6.89], [7.748, -1.654, 6.89], [9.882, -1.759, 6.614], [2.665, -1.759, 6.614], [10.087, 3.144, 6.505], [4.801, -1.769, 6.505], [13.572, -0.297, 6.042], [6.356, -0.297, 6.042], [7.845, 1.229, 5.957], [2.559, -3.684, 5.957], [9.898, 1.328, 5.5], [4.612, -3.585, 5.5], [11.942, 1.009, 5.64], [4.726, 1.009, 5.64], [12.003, -0.248, 16.144], [10.538, -2.68, 16.494], [15.462, -2.868, 16.454], [18.23, 2.034, 16.448], [16.986, -0.508, 16.001], [21.771, -0.113, 16.557], [12.955, -2.706, 16.408], [9.562, -0.74, 15.25], [14.546, -0.278, 16.536], [19.576, 0.148, 15.426], [15.881, 1.87, 16.381], [20.69, 2.222, 16.514], [13.725, -1.556, 18.405], [12.229, -4.0, 18.341], [15.113, 0.971, 18.497], [19.91, 0.87, 18.365], [18.536, -1.55, 18.301], [21.423, 3.458, 18.426], [11.336, -1.525, 18.464], [22.299, 1.062, 18.509], [12.682, 0.857, 18.346], [17.508, 0.891, 18.411], [16.152, -1.461, 18.366], [19.034, 3.321, 18.414], [12.01, -0.287, 20.416], [10.57, -2.744, 20.416], [15.381, -2.744, 20.416], [18.261, 2.17, 20.416], [16.821, -0.287, 20.416], [21.632, -0.287, 20.416], [12.975, -2.744, 20.416], [9.604, -0.287, 20.416], [14.416, -0.287, 20.416], [19.227, -0.287, 20.416], [15.856, 2.17, 20.416], [20.667, 2.17, 20.416], [13.696, -1.515, 22.437], [12.255, -3.972, 22.437], [15.136, 0.941, 22.437], [19.947, 0.941, 22.437], [18.507, -1.515, 22.437], [21.387, 3.398, 22.437], [11.29, -1.515, 22.437], [22.352, 0.941, 22.437], [12.73, 0.941, 22.437], [17.541, 0.941, 22.437], [16.101, -1.515, 22.437], [18.981, 3.398, 22.437]]}, "work_of_adhesion_is_capped": "The calculated work to part is larger than the metal's own work of cohesion, so the work of adhesion is the latter. The work to part is the interface's, and a margin of under about 0.1 J/m² doesn't settle which would break first.", "notes_on_the_results": {"warnings": ["The first layer has been pulled out of shape. For 1 of its 6 Ni, the nearest atom of the film's other layers is 3.32 Å away, against 2.47 Å as it was laid. Parting the film just behind that layer wasn't calculated."]}, "run_times": ["search of a film's placings with PET-MAD (102 atoms): 75 s on 16 vCPUs (Intel Xeon).", "r²SCAN+rVV10 relaxation of a slab, 5 runs (48 to 102 atoms): 67 to 714 s each on 16 vCPUs (AMD EPYC, Intel Xeon)."]}